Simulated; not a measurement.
{"formula": "Ba3AlO", "space_group": "Pm-3m", "property": "electron–phonon coupling and superconductivity", "method": {"name": "An attempt at harmonic phonons and their coupling to the electrons by linear response in r²SCAN, without spin–orbit coupling", "program": "dft", "known_error": "In our tests, several metals that have been made had an imaginary phonon in PBEsol, and of the 48 that didn't, three had one in r²SCAN."}, "notes": ["The run wasn't on the structure given, but on the one to which it relaxes again in r²SCAN without dispersion forces or moments."], "caution": "The crystal's structure or ground state is in some doubt; see the notes after the results.", "values": {"electron_phonon_coupling_lambda": null, "superconducting_temperature_K": null}, "structure": {"cell": {"a": 5.442}, "sites": [["Ba", "3c", 0, 0.5, 0.5], ["Al", "1a", 0, 0, 0], ["O", "1b", 0.5, 0.5, 0.5]], "relaxed_in": "r²SCAN+rVV10", "starting_structure": "a calculated one from the Alexandria database"}, "ground_state": {"method": "r²SCAN+rVV10", "program": "dft", "energy_above_hull_meV_per_atom": 17, "magnetic_order": "ferromagnetic"}, "notes_on_the_results": {"notes": ["No value is given. The ground state has moments, which a run in PBEsol didn't keep, and this calculation is of the crystal without them.", "In r²SCAN it has an imaginary harmonic phonon, of 3.2i meV at q = (0.5, 0.5, 0.5) in the reciprocal axes of the cell that is given. The crystal may distort, or be held by its atoms' own motion, or the functional may be wrong. A mode this small can also come from too few k-points. Over the three modes of that frequency, Ba has 100% of the atoms' mean square displacement. Of the mean square motion between Ba and its nearest neighbours (O), nearly all is across the bonds. There were 2 runs, in which the phonons' mesh, the k-points and the Fermi surface's mesh stood for supercells of the following widths. At 16, 33 and 98 Å, a calculated phonon was imaginary, at 1.2i meV. At 19, 38 and 114 Å, a calculated phonon was imaginary, at 3.2i meV.", "The remaining notes are on the crystal's structure and ground state.", "DFT often gives a metal weak moments that the real one lacks, so this one's may not be real."]}, "run_times": {"this_property": ["r²SCAN single point (5 atoms, 54 k-points): 5 s on 4 vCPUs (AMD EPYC).", "r²SCAN relaxation, 2 runs (5 atoms): 10 s (256 k-points, 4 steps) and 10 s (9×9×9 k-mesh, 3 steps) on 4 vCPUs (AMD EPYC).", "r²SCAN DFPT electron–phonon coupling with its ground state, Boltzmann resistivity and Eliashberg equations, completed despite an imaginary phonon (5 atoms, 6×6×6 k-mesh, 3×3×3 q-mesh, 18×18×18 fine k- and q-mesh): 5.0 min on 16 vCPUs (AMD EPYC).", "r²SCAN DFPT electron–phonon coupling with its ground state, Boltzmann resistivity and Eliashberg equations, stopped early after an imaginary phonon (5 atoms, 256 k-points, 32-point q-mesh): 82 s on 16 vCPUs (AMD EPYC).", "Together these used 1.7 vCPU-hours."]}}